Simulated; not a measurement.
{"formula": "Ca2Fe(BO3)2", "space_group": "C2/m", "property": "effective masses", "method": {"name": "r²SCAN+U without spin–orbit coupling or phonons, as the bare bands' conductivity masses, averaged over each edge's carriers at 300 K", "program": "The DFT code and BoltzTraP2 26.3.1"}, "notes": ["A carrier's mass is the harmonic mean over directions.", "The distance to the next band is the least at one k-point, among the states within 0.1 eV of the edge.", "The masses are averaged over magnetic domains.", "The moments are held in their order, which a real crystal may have lost at 300 K. Another order, even of nearly the same energy, can halve or double a heavy mass.", "Values are capped at 50 mₑ. A heavier mass is only rough, and the interpolation's noise can make it far too light.", "These masses can depend strongly on the U, and with the same U two codes differed by a quarter in one of our tests. Real carriers in such a crystal may hop as small polarons, which are left out.", "The remaining notes are on the crystal's structure and ground state.", "In our tests on oxides, the gap in r²SCAN with a U missed measured ones by 0.5 eV on average, and was about as often too wide as too narrow.", "r²SCAN+U can choose the wrong magnetic order, or give one to a crystal that really has none."], "caution": "Some of these results are doubtful; see the notes after them.", "structure": {"cell": {"a": 8.726, "b": 5.104, "c": 5.86, "beta": 116.88}, "sites": [["Ca", "4i", 0.2019, 0, 0.6833], ["Fe", "2a", 0, 0, 0], ["B", "4i", 0.4535, 0, 0.2429], ["O", "4i", 0.2797, 0, 0.1375], ["O", "8j", 0.0474, 0.2691, 0.294]], "relaxed_in": "r²SCAN+U (U = 2.5 eV on Fe)", "starting_structure": "a guess, made by putting other elements into a known structure and scaling its cell"}, "values": {"electron_mass_mₑ": 25, "electron_masses_by_direction_mₑ": {"at 12° from c": 13, "along b": 29, "at 12° from the normal to the bc plane": "over 50"}, "electron_density_of_states_mass_mₑ": 10, "effective_density_of_conduction_states_at_300_K_per_cm3": 8.3e+20, "distance_to_the_next_conduction_band_of_its_spin_eV": 0.07, "hole_mass_mₑ": 24, "hole_masses_by_direction_mₑ": {"at 3° from a": 13, "along b": 31, "at 3° from the normal to the ab plane": "over 50"}, "hole_density_of_states_mass_mₑ": 19, "effective_density_of_valence_states_at_300_K_per_cm3": 2.1e+21, "distance_to_the_next_valence_band_of_its_spin_eV": 1.1}, "ground_state": {"method": "r²SCAN+U", "program": "dft", "energy_above_hull_meV_per_atom": 29, "magnetic_order": "antiferromagnetic"}, "notes_on_the_results": {"notes": ["Electrons: 13.3 mₑ at 12° from c, 29.2 along b and 79 at 12° from the normal to the bc plane, with a harmonic mean of 24.5. Their density-of-states mass, with all bands and valleys, is 10.3 mₑ. At the edge's own wavevector, the next band of its spin lies 0.19 eV higher. Among the states within 0.1 eV of the edge, that vertical distance falls to about 0.07 eV.", "Holes: 12.9 mₑ at 3° from a, 31.3 along b and 71 at 3° from the normal to the ab plane, with a harmonic mean of 24.3. Their density-of-states mass, with all bands and valleys, is 19.3 mₑ. At the edge's own wavevector, the next band of its spin lies 1.18 eV lower. Among the states within 0.1 eV of the edge, that vertical distance falls to about 1.10 eV.", "The magnetic cell is twice as large as the crystal's primitive cell. That folds the bands, so the next band can be the same one, brought from another wavevector.", "The remaining notes are on the crystal's structure and ground state.", "The lowest calculated mixture of competing phases rests on the fitted energy of Fe, with which that metal's compounds are usually off by 0.1 eV for each of its atoms, and seldom by over 0.3. Alloys and other metal-rich compounds of Fe are left out in r²SCAN+U, and one of them might lower the mixture."], "on_the_method": {"known_error": "We have no test on magnets or on bands as narrow as its electrons' and holes', whose masses depend strongly on the functional and the U, and whose real carriers often hop as small polarons."}}, "run_times": {"this_property": ["r²SCAN+U single point with band energies, 5 runs (22 atoms, 192 k-points, spin-polarised): from 26 s (bands at 1 k-point) to 76 s (bands at 320 k-points) on 16 vCPUs (AMD EPYC), summing to 3.8 min.", "BoltzTraP2, band interpolation and Boltzmann transport (22 atoms, 8 bands, 157 irreducible k-points): 5 s on 4 vCPUs (AMD EPYC).", "Together these used 61 vCPU-minutes."]}}